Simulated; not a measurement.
{"formula": "Ba3MgTaNbO9", "space_group": "P3m1", "property": "second-order optical susceptibility", "method": {"name": "r²SCAN perturbation theory to third order, for the electrons at low frequency with the ions held", "program": "The DFT code, with our own scripts for the figures over directions", "known_error": "In our tests on 17 crystals with gaps over 1.5 eV in r²SCAN, a main entry was typically 15% from the one measured with infrared light and at worst 3 times it, in NaNO₂, and small entries were far rougher."}, "notes": ["The response has local fields but no excitons, and keeps r²SCAN's own gap, which is about 3.6 eV on its k-mesh, though a mesh can miss the band edges.", "d is half of χ⁽²⁾, in Voigt's notation with x along a and z along c. Symmetry, and Kleinman's at low frequency, gives the entries that aren't listed, and all change sign in the inverted crystal.", "A powder's d is Kurtz and Perry's root mean square over orientations, which ignores phase matching. The largest d is a size, without its sign.", "Miller's ratio is the powder's d over the cube of the mean linear susceptibility.", "The values leave out spin–orbit coupling.", "The remaining notes are on the crystal's structure and ground state.", "In a wide-gap oxide of Ti, V, Nb, Ta, Mo or W, the gap in r²SCAN is typically 0 to 15% below the measured edge of absorption, by our tests."], "values": {"powder_d_pm_per_V": 1.18, "largest_d_with_pump_and_harmonic_polarised_alike_pm_per_V": 1.71, "light_polarised_for_that_d": "at θ = 61° from z and φ = −30° from x", "d_pm_per_V": {"d31": -1.02, "d22": -0.83, "d33": -0.16}, "refractive_indices_for_light_polarised": {"across c": 2.099, "along c": 2.071}, "miller_ratio_pm_per_V": 0.031}, "structure": {"cell": {"a": 5.783, "c": 7.101}, "sites": [["Ba", "1a", 0, 0, 0], ["Ba", "1b", "1/3", "2/3", 0.3362], ["Ba", "1c", "2/3", "1/3", 0.667], ["Mg", "1a", 0, 0, 0.5028], ["Ta", "1b", "1/3", "2/3", 0.8237], ["Nb", "1c", "2/3", "1/3", 0.1797], ["O", "3d", 0.1718, 0.8282, 0.6748], ["O", "3d", 0.4993, 0.5007, 0.9996], ["O", "3d", 0.8282, 0.1718, 0.3249]], "relaxed_in": "r²SCAN", "starting_structure": "a calculated one from the Materials Project"}, "ground_state": {"method": "r²SCAN", "program": "dft", "energy_above_hull_meV_per_atom": 0, "magnetic_order": "none"}, "run_times": {"this_property": ["r²SCAN DFPT Raman tensors and χ⁽²⁾ with their ground state (15 atoms, 3×3×3 k-mesh, 180-point k-mesh for the density and further k-points of its own for the field's response): 57 s on 16 vCPUs (AMD EPYC)."]}}